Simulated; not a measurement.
{"formula": "Ba2Pd6BAs", "space_group": "R-3m", "property": "orbital make-up of the electronic states", "method": {"name": "r²SCAN, with Löwdin's projections of the states", "program": "our DFT code", "known_error": "In our tests on 61 crystals, our DFT code and VASP agreed within 0.05 eV on a centre and 1 point on a share nine times in ten, but another choice of orbitals often changes a share by 10 to 60% of itself, and typically moves a centre by 0.1 eV, or by 0.3 for an early metal's d and 0.7 for a metal's p."}, "notes": ["Our DFT code projects the states on free atoms' orbitals, made orthogonal by Löwdin's method, and our own script averages over energy, so counts and shares are approximate.", "A shell's centre is the mean energy of the middle 80% of its filled states, over all its element's atoms, and its marks are the means around their 10% and 90% points. Its count includes its share of the bonds, so a formally empty shell has one too.", "Energies are from the Fermi level, and states are counted down to −12 eV, or −17 for Ba 5p, B 2p, As 4s and As 4p. A shell may have gaps between its marks, so its centre is a mean and needn't be a level. Weight in a distant band can pull a mark far out, and the centre too.", "Densities of states are of both spins, and are converged to about 5%, except beside narrow peaks and in dips. Those at the Fermi level are averaged over about 0.1 eV, so beside a steep edge they take in its tail.", "The rest of the states lies in shells that aren't named, such as most elements' outer s, or in no orbital, as between the atoms. Most metals' empty p shells aren't projected on, so their neighbours' counts and shares take in part of that weight.", "The empty d shell of Ba is projected on for the shares, and not for the counts.", "The d shell of Ba is wide enough to take in part of the neighbours' states, so its weight at the Fermi level can be too high.", "These states are calculated without spin–orbit coupling, which would split Ba 5p."], "structure": {"cell": {"a": 6.04, "c": 18.562}, "sites": [["Ba", "6c", 0, 0, 0.2205], ["Pd", "18h", 0.1572, 0.8428, 0.6096], ["B", "3a", 0, 0, 0], ["As", "3b", 0, 0, 0.5]], "relaxed_in": "r²SCAN", "starting_structure": "a calculated one from the Alexandria database"}, "values": {"filled_shells": {"Ba 5p": {"electrons_per_atom": 6.0, "centre_eV": -13.44, "lower_mark_eV": -13.8, "upper_mark_eV": -12.4}, "Pd 4d": {"electrons_per_atom": 9.4, "centre_eV": -2.93, "lower_mark_eV": -4.7, "upper_mark_eV": -1.6}, "B 2p": {"electrons_per_atom": 2.5, "centre_eV": -4.17, "lower_mark_eV": -6.0, "upper_mark_eV": -0.5}, "As 4s": {"electrons_per_atom": 1.6, "centre_eV": -11.42, "lower_mark_eV": -12.2, "upper_mark_eV": -7.4}, "As 4p": {"electrons_per_atom": 4.1, "centre_eV": -3.34, "lower_mark_eV": -5.8, "upper_mark_eV": -0.4}}, "states_at_the_fermi_level_per_eV_per_atom": 0.46, "mean_states_per_eV_per_atom_in_ranges_from_the_fermi_level": {"−1.5 to 0 eV": 0.42, "−0.3 to 0 eV": 0.58, "0 to 0.3 eV": 0.47, "0 to 1.5 eV": 0.32}, "shares_at_the_fermi_level_percent": {"Pd 4d": 39, "Ba 5d": 16, "As 4p": 13, "B 2p": 11, "As 4s": 1, "the rest": 18}, "states_at_the_fermi_level_per_eV_per_atom_of_its_element": {"Ba 5d": 0.38, "Pd 4d": 0.3, "B 2p": 0.53, "As 4s": 0.042, "As 4p": 0.62}}, "ground_state": {"method": "r²SCAN", "program": "our DFT code", "energy_above_hull_meV_per_atom": 50, "magnetic_order": "none"}, "notes_on_the_results": {"notes": ["Within 1.5 eV of the Fermi level the density of states, per eV and atom and averaged over about 0.1 eV, is highest (1.08) at the lower end of that range. Within 1.5 eV of the Fermi level it is lowest (0.18) at +1.35 eV."]}, "run_times": {"this_property": ["Our DFT code, r²SCAN single point with density of states, 2 runs (10 atoms, 7×7×7 k-mesh, 13×13×13 k-mesh for the density of states): 24 to 27 s each on 16 vCPUs (AMD EPYC).", "Of these, the runs added for the analysis of the shells (methods run: r²SCAN) used 7.2 vCPU-minutes.", "Of these, the runs added for the analysis of the Fermi level (methods run: r²SCAN) used 6.4 vCPU-minutes.", "A calculation may also rest on runs that weren't added for it."]}}